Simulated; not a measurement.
{"formula": "Rb2Mg2SeS2", "space_group": "C2/m", "property": "spin–orbit splittings at the band edges", "method": {"name": "r²SCAN with spin–orbit coupling", "program": "dft", "known_error": "In our tests on 11 semiconductors with no atom heavier than tellurium, r²SCAN's split-off energies were typically 5% under the measured ones (in Carrier and Wei, arXiv:cond-mat/0403409), while its gaps are usually too narrow, and its spin splittings have had only one test against measurement (Sakano et al., arXiv:1205.3005)."}, "notes": ["The bands, and so the gap, were made self-consistent with spin–orbit coupling, with no atom moved.", "The crystal has an inversion, which with time reversal keeps every level twofold, so no band's spins are split.", "Coordinates of k are in the reciprocal axes of the conventional cell.", "The remaining notes are on the crystal's structure and ground state.", "The gap in r²SCAN+rVV10 is typically 20 to 30% too narrow, by our tests."], "values": {"r²SCAN_gap_without_the_coupling_eV": 2.23, "r²SCAN_gap_with_the_coupling_eV": 2.22, "valence_top_at": "near k = (0.92, 0, −0.52)", "conduction_bottom_at": "Γ", "valence_spin_splitting_meV": 0, "valence_spin_splitting_coefficient_α_eV_Å": 0, "conduction_spin_splitting_meV": 0, "conduction_spin_splitting_coefficient_α_eV_Å": 0}, "structure": {"cell": {"a": 14.156, "b": 4.115, "c": 8.416, "beta": 125.59}, "sites": [["Rb", "4i", 0.438, 0, 0.6415], ["Mg", "4i", 0.1969, 0, 0.0729], ["Se", "2a", 0, 0, 0], ["S", "4i", 0.1863, 0, 0.765]], "relaxed_in": "r²SCAN+rVV10", "starting_structure": "a calculated one from the Alexandria database"}, "ground_state": {"method": "r²SCAN+rVV10", "program": "dft", "energy_above_hull_meV_per_atom": 44, "magnetic_order": "none"}, "notes_on_the_results": {"notes": ["Without the coupling, neither edge is a threefold level that lies clear of the other bands, so no split-off energy is given."]}, "run_times": {"this_property": ["r²SCAN single point, 2 runs (7 atoms): 9 s (48 k-points) and 17 s (225 k-points) on 4 vCPUs (Intel Xeon).", "r²SCAN single point with band energies, 2 runs (7 atoms, 48 k-points): 7 s (bands at 21 k-points) and 19 s (bands at 93 k-points) on 4 vCPUs (Intel Xeon).", "r²SCAN+SOC single point with band energies (7 atoms, 48 k-points, with a search for the band edges over many further k-points): 6 s on 16 vCPUs (Intel Xeon).", "Together these used 5.1 vCPU-minutes."]}}